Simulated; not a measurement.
{"formula": "Ti2Au8Zn", "space_group": "C2/m", "property": "optical response and colour of a metal", "method": {"name": "r²SCAN", "program": "dft", "known_error": "In our tests on 21 metals, its reflectance near 633 nm missed the measured one by 4 percentage points in the median, but by 19 to 28 in copper, TiN and AuAl₂, and in an earlier test by 38 in VN."}, "notes": ["The spectrum is that of independent particles, without local fields or spin–orbit coupling. The free electrons' damping isn't calculated, but taken as 0.1 eV. The transitions between bands are smeared by 0.1 eV, and their lifetimes, which would smooth peaks and dips, are left out.", "A reflectance is a flat surface's at normal incidence, and the colour is that of its mirror reflection in daylight. They and ε are means over polarisations. The film is free-standing and has that mean ε, and the sunlight is AM1.5G. The sphere is far smaller than the wavelength, and a value for a range is a mean over photon energy. The dip is the lowest clear local minimum from 390 to 750 nm, and its place is only rough.", "r²SCAN puts the filled d bands of Au too high, so any transitions from them begin too low, in a true metal by some tenths of an eV.", "The lowest plasmon is taken as the first energy at which ε₁ rises through zero with an ε₂ under 2, or under 5 if that zero is sharp. The strongest peak of energy loss can lie far higher. Over 8 eV ε₁ often grazes zero, so the plasmon can be many eV wide, and another zero could have counted. Its energy hasn't been tested against measurement."], "caution": "The crystal's structure or ground state is in some doubt; see the notes after the results.", "values": {"unscreened_plasma_energy_of_free_electrons_eV": 3.44, "least_unscreened_plasma_energy_over_polarisations_eV": 2.99, "polarisation_of_plasmon_and_onset": "in the direction in which the crystal conducts best", "lowest_plasmon_eV": 11.27, "interband_onset_eV": null, "reflectance_percent": {"450 nm": 54, "550 nm": 50, "633 nm": 51, "650 nm": 52}, "permittivity_at_633_nm": {"ε1": 4.4, "ε2": 21}, "dip_in_reflectance": {"wavelength_nm": 560, "reflectance_percent": 50}, "interband_ε2": {"0.5 eV": 59, "0.75 eV": 41, "1 eV": 33, "1.25 eV": 30, "1.5 eV": 25, "2 eV": 20, "3 eV": 19, "5 eV": 7.9}, "colour_CIELAB": {"L*": 77, "a*": 1, "b*": -3, "C*": 3}, "sunlight_absorbed_by_an_opaque_piece_percent": 43, "daylight_through_a_10_nm_film_percent": 21, "width_of_hyperbolic_range_eV": 0.0, "absorption_of_a_small_sphere_in_water_um2_per_um3": {"400 to 700 nm": 12, "700 to 1350 nm": 5.0}, "mean_interband_ε2_from_800_to_2500_nm": 36}, "structure": {"cell": {"a": 13.705, "b": 4.553, "c": 6.844, "beta": 118.23}, "sites": [["Ti", "4i", 0.2906, 0, 0.3441], ["Au", "4i", 0.1157, 0, 0.4314], ["Au", "4i", 0.167, 0, 0.894], ["Au", "4i", 0.3447, 0, 0.8029], ["Au", "4i", 0.4737, 0, 0.2777], ["Zn", "2a", 0, 0, 0]], "relaxed_in": "r²SCAN", "starting_structure": "a calculated one from the Alexandria database"}, "ground_state": {"method": "r²SCAN", "program": "dft", "energy_above_hull_meV_per_atom": 59, "magnetic_order": "none"}, "notes_on_the_results": {"notes": ["The free electrons' plasma energy is 3.44 eV (4.0 along b, 3.2 at 20° from c and 3.0 at 48° from a). The plasmon is given for light polarised in the direction in which the crystal conducts best. That polarisation's ε₁ first rises through zero at 1.03 eV, but with an ε₂ of 25 that is too damped to count as a plasmon. The lowest zero that is sharp, or has little loss, is the plasmon at 11.27 eV.", "For light polarised in the direction in which the crystal conducts best, the ε₂ of the transitions between bands is already over 1 at 0.3 eV, the lowest energy that is looked at, so no onset is given. A clear window, in which it stays under 1 just above the plasmon, is looked for only where the plasmon lies under 5 eV.", "At 633 nm, depending on the polarisation, the reflectance runs from 50 to 53%, a contrast of 4 points by the unrounded values.", "The absorption of a small sphere of it in water has no strong, clear peak between 0.5 and 5 eV, but rises to 69 μm² per μm³ by 5 eV. The sphere's plasmon needs ε₁ near −3.5 and a small ε₂.", "From 0.64 eV to 1.89 eV, ε₁ is negative for one polarisation and positive for another, and that is the widest of several such stretches. But to count as hyperbolic it has to be larger in size than ε₂ in both, and no such range is 0.05 eV wide. Within that stretch it comes nearest at 0.84 eV, where ε is −9.2 + 35i along b and 11 + 36i at 27° from a.", "The remaining notes are on the crystal's structure and ground state.", "Started from a learned potential's guess instead, DFT relaxes the crystal into another form, with space group C2/m and 16.93 Å³ per atom, which is 9 meV per atom lower, and which the energy above the hull doesn't count."]}, "run_times": {"this_property": ["r²SCAN single point with independent-particle optics (11 atoms, 320 k-points, 80-point k-mesh for the optics, 162 bands, k·p interpolation between the k-points): 66 s on 16 vCPUs (Intel Xeon)."]}}